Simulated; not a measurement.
{"formula": "Ba3Fe(BO3)3", "space_group": "R-3", "property": "magnetocrystalline anisotropy and orbital moments", "method": {"name": "r²SCAN with spin–orbit coupling, in the projected form, by second variation, without the spins' canting", "program": "dft", "known_error": "On insulators with first-row d³ or high-spin d⁵ ions in our tests, it missed the measured anisotropy by up to 0.35 meV per magnetic atom. On eight of those in the DFT code, second variation missed by up to 0.13 meV, which was half of that crystal's measured value, and gave the wrong sign for one with a tiny anisotropy. r²SCAN has no unique form for spins that can tilt. On 60 random magnets with small cells, in the DFT code but with older PAW data and coarser k-meshes, the spin–orbit part in its multicollinear form, which we trust less, differed from the projected form's by a median of 21%, and had the other sign for 6."}, "notes": ["These values belong to the calculated collinear order, which may well not be the real one, and another order would have others.", "The anisotropy is for 0 K, and includes the dipolar energy. We haven't tested the orbital moments against measurements.", "The remaining notes are on the crystal's structure and ground state.", "In our tests on oxides, the gap in r²SCAN with a U missed measured ones by 0.5 eV on average, and was about as often too wide as too narrow.", "r²SCAN+U can choose the wrong magnetic order, or give one to a crystal that really has none."], "caution": "Some of these results are doubtful; see the notes after them.", "structure": {"cell": {"a": 12.65, "c": 9.223}, "sites": [["Ba", "18f", 0.0389, 0.4717, 0.3036], ["Fe", "3a", 0, 0, 0], ["Fe", "3b", 0, 0, 0.5], ["B", "18f", 0.0535, 0.1794, 0.2331], ["O", "18f", 0.0134, 0.2572, 0.1898], ["O", "18f", 0.0288, 0.8869, 0.1372], ["O", "18f", 0.0477, 0.1515, 0.3797]], "relaxed_in": "r²SCAN+U (U = 2.5 eV on Fe)", "starting_structure": "a guess, made by putting other elements into another crystal's structure, and relaxing or resizing it with learned potentials"}, "values": {"anisotropy_constant_MJ_per_m3": -0.0083, "anisotropy_energy_meV_per_magnetic_atom": -0.011, "easy_plane_at_right_angles_to": "c", "direction_is_clear_of_the_known_error": false, "orbital_moments_μB": {"spins along c": {"Fe1": 0.015, "Fe2": 0.016}, "spins along a": {"Fe1": 0.015, "Fe2": 0.016}}}, "ground_state": {"method": "r²SCAN+U", "program": "dft", "energy_above_hull_meV_per_atom": 0, "magnetic_order": "ferrimagnetic", "kind_of_order_is_decided_in_this_method": false}, "notes_on_the_results": {"notes": ["In the calculated order, spins are opposed in all of the Fe1–Fe2 pairs at 4.61 Å. An element's sites are numbered as they come in the structure. The real crystal's pattern can be another.", "Spin–orbit coupling is added to the collinear state by second variation. In r²SCAN the spin moments within atomic spheres are Fe1 4.02, Fe2 −3.97, O2 0.07, O3 −0.08 μB. This calculation leaves out the U, so its moments and gap differ from the ground state's. Without spin–orbit coupling, and on a rough k-mesh, the gap is about 1.9 eV.", "The spins come out lying in the plane at right angles to c. Along c they cost 0.0110 meV per magnetic atom more, so K = −0.0083 MJ/m³. K is less than semilocal functionals usually miss by in an insulator, so which direction is easier isn't settled.", "In meV per magnetic atom, the energy along a less that along c is made of +0.0178 from spin–orbit coupling in second variation and −0.0287 from the dipolar fields between the atoms (without a sample's shape). Half the change in each element's spin–orbit energy is Ba +0.0009, Fe +0.0116, B +0.0002, O +0.0061. That splits what two elements cause together equally between them, and would add up to the first part if second order were exact.", "Orbital moments are means over a site's atoms, projected on orthogonalised (Löwdin) atomic orbitals, in second variation, and positive where parallel to the atom's spin.", "The dipolar part is summed over the spin density of the run without spin–orbit coupling. It leaves out each atom's field on itself, taking an atom to be all the points that lie nearest to it. With touching spheres as the atoms, it would be −0.0299 meV per magnetic atom, in place of −0.0287.", "In its projected form, r²SCAN sees the spin density only along the direction that is being tested, so a tilt of the spins away from that direction has no exchange field. Symmetry lets the spins cant when they lie along some of these directions. The projected form leaves out the energy of that canting, which can exceed the whole anisotropy, and reverse its sign. Second variation in the multicollinear form, which includes canting but can also give an ion a false anisotropy, above all one of spin ½, would make the whole energy along a less that along c +0.0133 meV per magnetic atom, in place of −0.0110, and c the easiest direction.", "The finest k-mesh has 216 points, with a smearing of 0.05 eV. The directions are compared by their free energies at that smearing. The PAW data and the cutoff, of 594 eV, are the defaults of the DFT code.", "The remaining notes are on the crystal's structure and ground state.", "Its opposed Fe moments are equal, as in an antiferromagnet, and it counts as ferrimagnetic only because no symmetry relates their sites."]}, "run_times": {"this_property": ["r²SCAN single point (32 atoms, 3×3×3 k-mesh, spin-polarised): 12 s on 8 vCPUs (Intel Xeon).", "NumPy and SciPy, dipolar sum over the spin density: 26 s on 8 vCPUs (Intel Xeon).", "r²SCAN single point with force-theorem magnetic anisotropy, continued from the converged state, 2 runs (32 atoms, 3×3×3 k-mesh, 6×6×6 k-mesh for the non-self-consistent bands, spin-polarised): 2.0 to 2.5 min each on 8 vCPUs (Intel Xeon).", "Together these used 41 vCPU-minutes."]}}